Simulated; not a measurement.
{"formula": "FeNi2AuN", "space_group": "P4/mmm", "property": "Bader charges", "method": {"name": "r²SCAN, with Bader's analysis of the density", "program": "our DFT code", "known_error": "In our tests on over 100 crystals, our DFT code's and VASP's mean charges of an element differed by 0.01 e in the median, and by about 0.3 e at most, in perchlorates, where our DFT code's match a calculation with all the electrons."}, "notes": ["A Bader charge is not an oxidation state: in a salt it's usually smaller, and in an alloy it also counts how the atoms share the space.", "Our own script averages the atoms' charges, and gives any maximum of the density on a bond between two like atoms of a non-metal or metalloid to those atoms.", "Electrons between the atoms, as in an electride, count as an atom's unless the density has a maximum there.", "The values leave out spin–orbit coupling.", "The remaining notes are on the crystal's structure and ground state.", "r²SCAN can give a metal moments that are too large, or that the real one lacks, and can choose the wrong order."], "structure": {"cell": {"a": 3.832, "c": 3.855}, "sites": [["Fe", "1a", 0, 0, 0], ["Ni", "2e", 0, 0.5, 0.5], ["Au", "1c", 0.5, 0.5, 0], ["N", "1b", 0, 0, 0.5]], "relaxed_in": "r²SCAN", "starting_structure": "a calculated one from the Alexandria database"}, "values": {"mean_charges_e": {"Fe": 1.02, "Ni": 0.5, "Au": -0.68, "N": -1.33}, "mean_basin_volumes_Å3": {"Fe": 9.3, "Ni": 9.9, "Au": 19.2, "N": 8.3}}, "ground_state": {"method": "r²SCAN", "program": "our DFT code", "energy_above_hull_meV_per_atom": 0, "magnetic_order": "antiferromagnetic"}, "run_times": {"this_property": ["Our DFT code, r²SCAN single point with Bader charges (10 atoms, 810 k-points, spin-polarised): 47 s on 4 vCPUs (AMD EPYC)."]}}